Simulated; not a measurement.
{"film": "amorphous Si₄O₅N₂", "guest": "Pb", "method": "Plane-wave PAW DFT in our DFT code, at Γ, in fixed periodic cells with one added atom of the guest. Many starts were proposed by a learned potential, and r²SCAN found every structure here, with a cutoff of 330 eV, coarse grids and a held total spin. Energies are single points at those structures, with a free spin and the program's search for lower electronic states, in r²SCAN, r²SCAN+rVV10 and PBEsol at 570 eV, and in HSE06 and DD-PBE0 at 510 eV. (The cutoffs are smooth, and the program's warnings quote their upper ends, 10% higher.) Another method may prefer another site, spin or path than r²SCAN's. DD-PBE0 is PBE0 with 1/ε∞ of exact exchange, here 0.39. A full shell with a wide gap was tested for a magnetic state only in r²SCAN. There is no spin–orbit coupling, and no thermal or zero-point term. A cell's highest filled and lowest empty Kohn–Sham levels are given where they lie at the guest, shifted for its images, which can put them outside the gap.", "cells": "The film is modelled by 6 periodic cells, with no surface, which were chosen from 32 for a low energy, a wide gap and few dangling bonds. First learned NEP potentials quenched them from the melt at a median rate of about 4 K/ps and a chosen density, with springs against gas molecules, and the learned PET-MAD-S 1.6 annealed those. r²SCAN, in an earlier build of our DFT code, then aged each by keeping whichever of over 100 local disturbances lowered it, and r²SCAN+rVV10 relaxed it to zero stress. This record uses 2 of them.", "check_against_measurements": "We found no measured energy of solution or charge level to check these against. Ten ions' bonds in silica, two silicate glasses and As₂Se₃ were a mean of 3.7% from those in X-ray absorption, and mostly too long, which missed our mark of 3%. The measured ions have compensating charges nearby, which these lack, and six are in a glass of another composition.", "known_errors": "Cells scatter by a median 0.14 eV, and in 10 trials another seed's first search moved the stablest energy by a mean of 0.15 eV (each about 6% of a typical one), and at worst by 0.65 eV. In cells four times as large, 9 energies at charge +1 moved by a mean of 0.02 eV (about 1%), 16 at +2 by 0.10 eV (2%), and 10 at higher charges by 0.25 eV (5%), and at worst by 0.53 eV. About a tenth of charged sites have a potential that is centred away from the guest, and can be further off. VASP's r²SCAN, at the same structures, differed from 21 energies of solution by a mean of 0.04 eV (1.5%). A search twice as hard found a site over 0.1 eV lower for 16 of 81 charges, and ended that much higher for 3. Real films have rarer and deeper sites, and other defects, than a few small cells do, and their density may differ.", "film_alone": {"atoms_in_a_cell": {"N": 20, "O": 50, "Si": 40}, "density_g_per_cm3": 2.5, "r²SCAN_permittivity_at_Γ_as_a_median_of_three_cells": {"static": 4.71, "optical": 2.55}, "gap_at_Γ_eV": {"r²SCAN": 4.7, "r²SCAN+rVV10": 4.6, "PBEsol": 4.09, "HSE06": 5.65, "DD-PBE0": 7.7}}, "definitions": "An energy of solution is that of moving one atom from its own crystal (fcc Pb, relaxed in each semilocal method on a dense mesh), or from the vacuum, to the lowest site found in a cell. Any electrons go to or from the middle of that method's gap. A real contact sets another Fermi level, and each eV higher adds the charge × 1 eV, so a negative energy needn't mean that the metal dissolves. A charge is the whole cell's, and needn't be the guest's oxidation state. Its images are corrected by Kumagai and Oba's scheme. Charges from 0 to +3 were tried. A learned potential relaxed over 100 starts in a cell, in its voids and its bonds, and at each charge r²SCAN relaxed the lowest few and some others. In cell 2 r²SCAN also started from low sites found there for Bi. The guest replaces no atom, so a slow reaction with the film could end lower. A charge has values only if r²SCAN leaves no loose electron, hole or spin in the film in at least half of the cells, though the film's own bonds may take up or give a pair of electrons. A level under 0 or over the gap lies in a band. Two of the film's atoms count as bonded up to 0.33 Å over their covalent radii's sum, unless both are Si, Ge, B or P and they share two or more N, O or C neighbours. A bond is listed as broken or made only if their distance also changes by over 0.5 Å, and a metal's contacts with metals, Si or Ge aren't listed.", "stablest_charge_at_mid-gap": {"r²SCAN": "0", "r²SCAN+rVV10": "+1", "PBEsol": "0", "HSE06": "+1", "DD-PBE0": "+1"}, "its_mean_energy_of_solution_eV": {"from_its_crystal": {"r²SCAN": 1.22, "r²SCAN+rVV10": 1.05, "PBEsol": 1.3}, "from_the_free_atom": {"r²SCAN": -1.59, "r²SCAN+rVV10": -2.04, "PBEsol": -2.04, "HSE06": -1.31, "DD-PBE0": -1.42}}, "references'_moments_μB": {"the_free_atom": 2.0}, "mean_charge_levels_over_the_valence_edge_eV": {"r²SCAN": {"+2/+1": 1.61, "+1/0": 2.29}, "r²SCAN+rVV10": {"+2/+1": 1.59, "+1/0": 2.31}, "PBEsol": {"+2/+1": 1.52, "+1/0": 1.73}, "HSE06": {"+2/+1": 2.31, "+1/0": 2.86}, "DD-PBE0": {"+2/+1": 3.39, "+1/0": 4.09}}, "methods_agree_on": {"the_stablest_charge": false, "the_sign_from_its_crystal": true, "the_sign_from_the_free_atom": true}, "by_charge": {"0": {"mean_from_its_crystal_eV": {"r²SCAN": 1.22, "r²SCAN+rVV10": 1.06, "PBEsol": 1.3}, "mean_from_the_free_atom_eV": {"r²SCAN": -1.59, "r²SCAN+rVV10": -2.04, "PBEsol": -2.04, "HSE06": -1.28, "DD-PBE0": -1.18}, "r²SCAN_lowest_sites": {"cell 1": {"from_its_crystal_eV": 1.31, "film's_bonds_changed": {"broken": {"Si–N": 1}, "made": {"Si–Si": 1}}, "neighbours_Å": "N 2.18", "guest's_Bader_charge_e": 1.34, "cell's_moment_μB": 0, "lowest_empty_level": {"over_the_film's_valence_edge_eV": 3.52, "share_on_the_guest": 0.61}, "atoms_within_3.6_Å_of_the_guest_xyz": "N -1.13 -1.59 0.97; O -0.65 0.22 2.70; N -0.17 -1.51 -2.45; N -1.32 1.33 -2.42; O 2.06 2.12 0.98; Si -1.34 -1.29 2.67; O -2.87 1.55 -0.34; Si -0.87 -0.15 -3.29; Si -2.28 -2.62 0.30; O 2.49 -1.79 -1.78"}, "cell 2": {"from_its_crystal_eV": 1.13, "film's_bonds_changed": {"broken": {"Si–N": 1}}, "neighbours_Å": "N 2.29, Si 2.65", "guest's_Bader_charge_e": 0.91, "cell's_moment_μB": 0, "highest_filled_level": {"over_the_film's_valence_edge_eV": 1.29, "share_on_the_guest": 0.28}, "lowest_empty_level": {"over_the_film's_valence_edge_eV": 3.61, "share_on_the_guest": 0.51}, "atoms_within_3.6_Å_of_the_guest_xyz": "N -2.17 0.73 -0.10; Si 0.77 2.17 1.32; O -0.57 1.94 -1.94; O 2.06 -0.86 1.74; O 1.86 -2.26 -0.39; Si -2.11 1.89 -1.28; O -1.15 -2.66 1.28; N 0.06 -1.93 -2.54; Si -3.13 -0.65 -0.07; O 1.22 1.43 2.71; N 2.03 1.72 -2.16; O 2.02 2.78 0.47; Si 1.68 -2.31 -2.00; Si 2.91 -1.91 0.80; N -2.78 -1.79 -1.39; Si 0.60 1.77 -3.07"}}}, "+1": {"mean_from_its_crystal_eV": {"r²SCAN": 1.28, "r²SCAN+rVV10": 1.05, "PBEsol": 1.62}, "mean_from_the_free_atom_eV": {"r²SCAN": -1.54, "r²SCAN+rVV10": -2.04, "PBEsol": -1.73, "HSE06": -1.31, "DD-PBE0": -1.42}, "r²SCAN_lowest_sites": {"cell 1": {"from_its_crystal_eV": 1.55, "charge_correction_in_that_eV": 0.35, "film's_bonds_changed": "none", "neighbours_Å": "N 2.54", "guest's_Bader_charge_e": 0.8, "cell's_moment_μB": 1.0, "guest's_Hirshfeld_moment_μB": 0.73, "highest_filled_level": {"over_the_film's_valence_edge_eV": 2.17, "share_on_the_guest": 0.68}, "lowest_empty_level": {"over_the_film's_valence_edge_eV": 3.73, "share_on_the_guest": 0.6}, "atoms_within_3.6_Å_of_the_guest_xyz": "N -2.14 -0.97 0.95; O -0.89 0.51 2.58; O 1.46 2.32 0.98; N -0.84 -1.17 -2.58; O 1.84 -1.44 -1.86; N 2.98 0.66 -0.46; Si -1.66 -0.92 2.64; Si 0.66 -2.10 -2.78; Si 2.95 -0.22 -1.97; Si 2.75 2.29 -0.01"}, "cell 2": {"from_its_crystal_eV": 1.01, "charge_correction_in_that_eV": 0.35, "film's_bonds_changed": {"broken": {"Si–N": 2, "Si–O": 1}, "made": {"Si–O": 2}}, "neighbours_Å": "N 2.27, N 2.36", "guest's_Bader_charge_e": 1.3, "cell's_moment_μB": 1.0, "lowest_empty_level": {"over_the_film's_valence_edge_eV": 2.54, "share_on_the_guest": 0.57}, "atoms_within_3.6_Å_of_the_guest_xyz": "N 2.12 0.76 -0.33; N -0.95 2.12 -0.39; O 1.04 1.74 1.86; O -0.24 -0.63 -3.04; Si 2.50 1.73 1.02; Si -1.52 2.13 -1.96; Si -2.05 2.44 0.86; Si 3.00 -0.30 -1.35; O -2.27 0.76 -2.38; O -3.07 1.17 0.82; O 2.17 -0.89 -2.65"}}}, "+2": {"mean_from_its_crystal_eV": {"r²SCAN": 2.02, "r²SCAN+rVV10": 1.76, "PBEsol": 2.15}, "mean_from_the_free_atom_eV": {"r²SCAN": -0.79, "r²SCAN+rVV10": -1.34, "PBEsol": -1.2, "HSE06": -0.8, "DD-PBE0": -0.96}, "r²SCAN_lowest_sites": {"cell 1": {"from_its_crystal_eV": 1.6, "charge_correction_in_that_eV": 1.33, "film's_bonds_changed": {"broken": {"Si–N": 1}, "made": {"Si–O": 1}}, "neighbours_Å": "N 2.23", "guest's_Bader_charge_e": 1.38, "cell's_moment_μB": 0, "lowest_empty_level": {"over_the_film's_valence_edge_eV": 2.47, "share_on_the_guest": 0.59}, "atoms_within_3.6_Å_of_the_guest_xyz": "N -1.17 -1.56 1.08; N -0.31 -1.53 -2.29; O -0.46 0.24 2.76; N -1.44 1.28 -2.24; O 1.97 2.05 1.24; Si -1.12 -1.26 2.77; O 2.32 -1.79 -1.51; O -2.95 1.49 -0.09; Si -1.02 -0.19 -3.15; N 3.49 0.31 -0.17; Si -2.31 -2.65 0.48; O 1.00 2.60 -2.25"}, "cell 2": {"from_its_crystal_eV": 2.44, "charge_correction_in_that_eV": 1.29, "film's_bonds_changed": {"broken": {"Si–N": 2, "Si–O": 1}, "made": {"Si–O": 2}}, "neighbours_Å": "N 2.32, N 2.33", "guest's_Bader_charge_e": 1.31, "cell's_moment_μB": 0, "lowest_empty_level": {"over_the_film's_valence_edge_eV": 1.84, "share_on_the_guest": 0.57}, "atoms_within_3.6_Å_of_the_guest_xyz": "N 2.22 0.63 -0.23; N -0.87 2.13 -0.36; O 1.11 1.72 1.89; O -0.16 -0.63 -2.99; Si -1.44 2.15 -1.93; Si 2.57 1.71 1.06; Si -1.97 2.46 0.90; O -2.19 0.77 -2.33; O -3.01 1.20 0.84; Si 3.07 -0.31 -1.36; O 2.25 -0.93 -2.63"}}}}, "charges_with_no_value": {"+3": "In r²SCAN a hole lies in the film, or in a new bond between its anions, in most or all of the cells."}, "doubts": ["Some of these results are doubtful; see the notes after them."], "notes_on_the_results": {"doubts": ["No lower charge than the stablest was tried.", "At charge +1 in cell 2, in r²SCAN, r²SCAN+rVV10, PBEsol, HSE06 and DD-PBE0, much of the spin lies in the film, away from the guest."]}, "run_times": ["the guest's starting places, by geometry alone, 2 runs: 10 to 11 s each on 4 vCPUs (AMD EPYC 9755).", "relaxations with a learned potential, and not DFT, 16 runs (111 atoms): 5 to 31 s each on one shared H100.", "relaxations at each charge, in r²SCAN at the searches' cutoff, in our DFT code, 2 runs (111 atoms): 82 to 98 s each on one H100.", "single points in r²SCAN, then r²SCAN+rVV10, then PBEsol, with the search for lower states, in our DFT code, 8 runs (110 to 111 atoms): 59 to 263 s each on 8 vCPUs (AMD EPYC, AMD EPYC 9755).", "single points in HSE06, then DD-PBE0, with the search for lower states, in our DFT code, 2 runs (110 atoms): 13 s each on one H200.", "relaxations of the film with the guest taken out, in r²SCAN at the searches' cutoff, in our DFT code, 4 runs (110 atoms): 121 to 314 s each on 4 vCPUs (AMD EPYC 9755).", "single points in HSE06, then DD-PBE0, with the search for lower states, in our DFT code, 6 runs (111 atoms): 14 to 32 s each on one H100.", "relaxations at each charge, in r²SCAN at the searches' cutoff, in our DFT code, 3 runs (111 atoms): 34 to 179 s each on 4 vCPUs (AMD EPYC 9755).", "single points in r²SCAN, with the search for lower states, in our DFT code, 3 runs (110 atoms): 37 to 121 s each on 8 vCPUs (AMD EPYC 9755).", "the free atom in r²SCAN, in our DFT code (1 atoms): 520 s on 8 vCPUs (AMD EPYC).", "the free atom in r²SCAN+rVV10, in our DFT code (1 atoms): 533 s on 8 vCPUs (AMD EPYC).", "the free atom in PBEsol, in our DFT code (1 atoms): 472 s on 8 vCPUs (AMD EPYC).", "the free atom in HSE06, in our DFT code (1 atoms): 110 s on 8 vCPUs (AMD EPYC).", "the free atom in DD-PBE0, in our DFT code (1 atoms): 110 s on 8 vCPUs (AMD EPYC 9755).", "the guest's own crystal, relaxed in r²SCAN, in our DFT code (1 atoms): 16 s on 8 vCPUs (AMD EPYC).", "the guest's own crystal, relaxed in r²SCAN+rVV10, in our DFT code (1 atoms): 16 s on 8 vCPUs (AMD EPYC).", "the guest's own crystal, relaxed in PBEsol, in our DFT code (1 atoms): 12 s on 8 vCPUs (AMD EPYC)."]}